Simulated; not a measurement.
{"formula": "Li4La3Ge4", "space_group": "Immm", "property": "vacancy", "of": {"defect": "Li vacancy", "charge": 0}, "method": {"name": "r²SCAN supercell, relaxed in a fixed cell", "program": "dft", "known_error": "In 25 pure metals the vacancy's energy was 0.3 eV from the measured one on average and up to 1.1 eV off; no alloy or metallic compound was checked, and of magnetic compounds only two oxides, whose O vacancies were 0.3 and 0.9 eV too high."}, "notes": ["It is in a supercell of 55 atoms that repeats every 10.7 Å.", "Its cell was run without spin, so no moment was looked for.", "In the compound the chemical potential of Li is at most its element's, and wherever it is lower, the vacancy costs less by as much."], "structure": {"cell": {"a": 4.52, "b": 6.971, "c": 15.028}, "sites": [["Li", "8l", 0, 0.3101, 0.3291], ["La", "2a", 0, 0, 0], ["La", "4j", 0.5, 0, 0.3668], ["Ge", "4h", 0, 0.1802, 0.5], ["Ge", "4i", 0, 0, 0.2129]], "relaxed_in": "r²SCAN", "starting_structure": "a measured one from the Crystallography Open Database"}, "values": {"formation_energy_with_its_atom_put_in_its_element_eV": 1.52, "the_same_with_no_atom_moved_eV": 1.74, "element_as": "bcc Li (space group Im-3m)", "change_of_net_moment_muB": null}, "ground_state": {"method": "r²SCAN", "program": "dft", "energy_above_hull_meV_per_atom": 0, "magnetic_order": "none"}, "notes_on_the_results": {"notes": ["Relaxing moves the nearest atoms: 1 Li by 0.38 Å inwards; 4 Ge by 0.08 Å outwards on average.", "A learned potential (PET-OMat) gave DFT its first guess. It also pushed the atoms around this vacancy to look for other minima, and the lowest that it reached in that way led DFT to the same energy as another starting structure. From the undistorted crystal, DFT reached the same energy."]}, "run_times": {"this_property": ["The learned potential PET-OMat, relaxations of a supercell with a vacancy (54 atoms, 1 defect position): 19 s on 16 vCPUs (Intel Xeon).", "r²SCAN relaxation in a fixed cell, 4 runs (12 k-points): from 26 s (54 atoms, 4 steps) to 88 s (54 atoms, 7 steps) on 16 vCPUs, summing to 4.3 min.", "r²SCAN single point, 3 runs: from 54 s (54 atoms, 12 k-points) to 7.5 min (54 atoms, 147 k-points) on 16 vCPUs (Intel Xeon), summing to 9.6 min.", "r²SCAN single point (11 atoms, 60 k-points): 16 s on 4 vCPUs (Intel Xeon).", "Together these used 3.8 vCPU-hours.", "Its runs, timed or not, include those on the perfect crystal, but not any shared ones behind its element's energy."]}}